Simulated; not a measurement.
{"formula": "Ag2ZnO4", "space_group": "I4_1/a", "property": "orbital make-up of the electronic states", "method": {"name": "r²SCAN, with Löwdin's projections of the states", "program": "our DFT code", "known_error": "In our tests on 61 crystals, our DFT code and VASP agreed within 0.05 eV on a centre and 1 point on a share nine times in ten, but another choice of orbitals often changes a share by 10 to 60% of itself, and typically moves a centre by 0.1 eV, or by 0.3 for an early metal's d and 0.7 for a metal's p."}, "notes": ["Our DFT code projects the states on free atoms' orbitals, made orthogonal by Löwdin's method, and our own script averages over energy, so counts and shares are approximate.", "A shell's centre is the mean energy of the middle 80% of its filled states, over all its element's atoms, and its marks are the means around their 10% and 90% points. Its count includes its share of the bonds, so a formally empty shell has one too.", "What a shell has below the lowest energy that is counted, as in the 2s bands of N, O and F, is left out, so its count can be short.", "In our tests against measurement (in arXiv:1505.05245 and arXiv:2007.11150), r²SCAN put the d states of Zn and Cd 1.6 to 3.2 eV too high.", "Energies are from the valence-band top, and states are counted down to −12 eV, or −17 for Zn 3d. A shell may have gaps between its marks, so its centre is a mean and needn't be a level. Weight in a distant band can pull a mark far out, and the centre too.", "The shares of the highest filled and the lowest empty state are means over any states that are degenerate with them. Those within 0.3 eV can differ, since a flatter band nearby can outweigh that state.", "The rest of the states lies in shells that aren't named, such as most elements' outer s, or in no orbital, as between the atoms. Most metals' empty p shells aren't projected on, so their neighbours' counts and shares take in part of that weight.", "The remaining notes are on the crystal's structure and ground state.", "The gap of an oxide of Zn, Cd, In or tetravalent Sn in r²SCAN is often half the real one."], "values": {"filled_shells": {"Ag 4d": {"electrons_per_atom": 9.1, "centre_eV": -4.54, "lower_mark_eV": -6.4, "upper_mark_eV": -1.8}, "Zn 3d": {"electrons_per_atom": 9.9, "centre_eV": -4.55, "lower_mark_eV": -5.5, "upper_mark_eV": -3.1}, "O 2p": {"electrons_per_atom": 5.0, "centre_eV": -2.77, "lower_mark_eV": -6.2, "upper_mark_eV": -0.6}}, "shares_within_0.3_eV_of_the_valence_band_top_percent": {"O 2p": 77, "Zn 3d": 11, "Ag 4d": 10, "the rest": 2}, "shares_within_0.3_eV_of_the_conduction_band_bottom_percent": {"O 2p": 60, "Ag 4d": 33, "Zn 3d": 1, "the rest": 6}, "shares_of_the_highest_filled_state_percent": {"O 2p": 74, "Ag 4d": 13, "Zn 3d": 11, "the rest": 2}, "shares_of_the_lowest_empty_state_percent": {"O 2p": 56, "Ag 4d": 35, "Zn 3d": 1, "the rest": 8}}, "structure": {"origin_choice": 2, "cell": {"a": 5.584, "c": 10.382}, "sites": [["Ag", "8c", 0, 0, 0], ["Zn", "4b", 0, 0.25, 0.625], ["O", "16f", 0.1885, 0.0622, 0.8381]], "relaxed_in": "r²SCAN", "starting_structure": "a guess, made by putting other elements into a structure that a learned potential had relaxed, and scaling its cell"}, "ground_state": {"method": "r²SCAN", "program": "our DFT code", "energy_above_hull_meV_per_atom": 115, "magnetic_order": "none"}, "run_times": {"this_property": ["Our DFT code, r²SCAN single point with density of states (14 atoms, 5×5×5 k-mesh, 11×11×11 k-mesh for the density of states): 12 s on 16 vCPUs (AMD EPYC)."]}}